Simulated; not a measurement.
{"formula": "HfTi2Ni4Sb4", "space_group": "I-42m", "property": "Mössbauer parameters", "of": {"nucleus": "121Sb"}, "method": {"name": "r²SCAN", "program": "dft", "known_error": "In our tests its isomer shifts missed 16 measured ones by 0.5 mm/s on average, and its quadrupole couplings missed 83 measured ones of various elements, three of them Sb's, by 10% in the median."}, "notes": ["The parameters are for atoms at rest. Velocities are for the γ ray of 37.13 keV. The coupling is eQVzz, for the ground level's tabulated quadrupole moment Q of −543 mb (Stone, IAEA, INDC(NDS)-0833, 2021). A site's number counts its element's sites in the structure's order.", "The isomer shift is against InSb, from the density at the nucleus by a straight line that is fitted to the measured shifts of 16 sites. In our tests that line put InSb itself at +0.47 mm/s, and not at zero. How well it ranks similar crystals hasn't been tested.", "Spin–orbit coupling is left out, which can move the gradients at and beside Hf and Sb. In our tests it moved some heavy elements' by next to nothing, and Bi's in Bi₂Se₃ by over half."], "caution": "The crystal's structure or ground state is in some doubt; see the notes after the results.", "values": {"sites": {"Sb1": {"isomer_shift_mm_per_s": 2.19, "quadrupole_coupling_mm_per_s": -2.9, "Vzz_1e21_V_per_m2": 6.61, "asymmetry": 0.75, "Vzz_axis": "at right angles to c"}, "Sb2": {"isomer_shift_mm_per_s": 2.38, "quadrupole_coupling_mm_per_s": 3.33, "Vzz_1e21_V_per_m2": -7.6, "asymmetry": 0.39, "Vzz_axis": "at right angles to c"}}, "mean_isomer_shift_mm_per_s": 2.29}, "structure": {"cell": {"a": 5.94, "c": 11.722}, "sites": [["Hf", "2a", 0, 0, 0], ["Ti", "4d", 0, 0.5, 0.25], ["Ni", "8i", 0.2403, 0.2403, 0.1323], ["Sb", "4c", 0, 0.5, 0], ["Sb", "4e", 0, 0, 0.263]], "relaxed_in": "r²SCAN", "starting_structure": "a calculated one from the Open Quantum Materials Database"}, "ground_state": {"method": "r²SCAN", "program": "dft", "energy_above_hull_meV_per_atom": 6, "magnetic_order": "none"}, "notes_on_the_results": {"notes": ["By Löwdin's projections, Sb1's valence shell holds 1.57 s and 3.83 p electrons, of which the p orbital along the axis of Vzz holds 1.26 electrons, and the two across it 1.29 each on average; Sb2's valence shell holds 1.58 s and 3.82 p electrons, of which the p orbital along the axis of Vzz holds 1.33 electrons, and the two across it 1.25 each on average. These counts move charge from anions to cations, so they compare only between sites with like neighbours, and to about 0.03 electron. In our tests an imbalance of under 0.2 electron followed the gradient poorly. In a few test crystals an s electron was worth about −19 mm/s of shift, and a p electron +1.", "The remaining notes are on the crystal's structure and ground state.", "Without spin–orbit coupling, a narrow gap in r²SCAN of a compound of Sb, Te, Hg or Tl can be too wide as well as too narrow."]}, "run_times": {"this_property": ["r²SCAN single point with electric field gradients (11 atoms, 200 k-points): 24 s on 4 vCPUs (AMD EPYC).", "r²SCAN single point (11 atoms, 200 k-points): 33 s on 4 vCPUs (AMD EPYC).", "Together these used 3.8 vCPU-minutes."]}}